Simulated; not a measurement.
{"formula": "FrK2Sb", "space_group": "Fm-3m", "property": "Mössbauer parameters", "of": {"nucleus": "121Sb"}, "method": {"name": "r²SCAN+rVV10", "program": "dft", "known_error": "In our tests its isomer shifts missed 16 measured ones by 0.5 mm/s on average, and its quadrupole couplings missed 83 measured ones of various elements, three of them Sb's, by 10% in the median."}, "notes": ["The parameters are for atoms at rest. Velocities are for the γ ray of 37.13 keV.", "The isomer shift is against InSb, from the density at the nucleus by a straight line that is fitted to the measured shifts of 16 sites. In our tests that line put InSb itself at +0.47 mm/s, and not at zero. How well it ranks similar crystals hasn't been tested.", "The values leave out spin–orbit coupling.", "The remaining notes are on the crystal's structure and ground state.", "Nearly all the compounds of Fr from which the hull is built are copies of like elements' compounds, so a missing competing phase is likelier than usual.", "The gap in r²SCAN+rVV10 is typically 20 to 30% too narrow, by our tests.", "With spin–orbit coupling a gap in r²SCAN+rVV10 is usually too narrow, so it needn't be nearer the real one than the gap without."], "structure": {"cell": {"a": 8.627}, "sites": [["Fr", "4a", 0, 0, 0], ["K", "8c", 0.25, 0.25, 0.25], ["Sb", "4b", 0.5, 0.5, 0.5]], "relaxed_in": "r²SCAN+rVV10", "starting_structure": "a guess, made by putting other elements into another crystal's structure, with its cell estimated from like compounds, by learned potentials and a fit to DFT's volumes"}, "values": {"sites": {"Sb": {"isomer_shift_mm_per_s": 1.06, "quadrupole_coupling_mm_per_s": 0}}}, "ground_state": {"method": "r²SCAN+rVV10", "program": "dft", "energy_above_hull_meV_per_atom": 0, "magnetic_order": "none"}, "notes_on_the_results": {"notes": ["By Löwdin's projections, Sb's valence shell holds 1.78 s and 4.82 p electrons. These counts move charge from anions to cations, so they compare only between sites with like neighbours, and to about 0.03 electron. In a few test crystals an s electron was worth about −19 mm/s of shift, and a p electron +1."]}, "run_times": {"this_property": ["r²SCAN+rVV10 single point with electric field gradients (4 atoms, 6×6×6 k-mesh): 14 s on 4 vCPUs (Intel Xeon).", "r²SCAN+rVV10 single point (4 atoms, 6×6×6 k-mesh): 11 s on 4 vCPUs (Intel Xeon).", "Together these used 1.7 vCPU-minutes."]}}